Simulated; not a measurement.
{"formula": "Ca2Zn3Sn", "space_group": "Fmmm", "property": "plasma frequency and Fermi velocity", "method": {"name": "r²SCAN", "program": "The DFT code and BoltzTraP2 26.3.1", "known_error": "In our tests on 28 metals, its plasma frequencies missed the measured ones by 13% in the median and were mostly too high, most of all in the magnets Fe and FeSn, at 1.7 and 2.6 times the measured."}, "notes": ["BoltzTraP2 interpolated the bands from 942 irreducible k-points. The sums over the Fermi surface are at 300 K, without spin–orbit coupling. The plasma frequency is Drude's, unscreened. All electrons are taken to have one mean free path λ, which isn't calculated. Correlations that make electrons heavier are left out."], "structure": {"cell": {"a": 7.43, "b": 9.176, "c": 15.868}, "sites": [["Ca", "8f", 0.25, 0.25, 0.25], ["Ca", "8g", 0.2436, 0, 0], ["Zn", "8i", 0, 0, 0.1618], ["Zn", "16m", 0, 0.2433, 0.0801], ["Sn", "8i", 0, 0, 0.3354]], "relaxed_in": "r²SCAN", "starting_structure": "a calculated one from the Alexandria database"}, "values": {"plasma_frequency_eV": 3.34, "rms_fermi_velocity_1e5_m_per_s": 5.2, "resistivity_times_mean_free_path_1e-16_ohm_m2": 24.6, "lowest_plasma_frequency_eV": 2.99, "highest_plasma_frequency_eV": 3.63, "resistivity_times_mean_free_path_along_best_axis_1e-16_ohm_m2": 20.3, "resistivity_times_mean_free_path_along_worst_axis_1e-16_ohm_m2": 29.5}, "ground_state": {"method": "r²SCAN", "program": "dft", "energy_above_hull_meV_per_atom": 39, "magnetic_order": "none"}, "notes_on_the_results": {"notes": ["The plasma frequency is 3.63 eV along a, 3.37 along b and 2.99 along c, with a root mean square of 3.34. On their own k-mesh, these sums have 0.36 states per eV and atom at the Fermi level.", "The resistivity times λ is 20.3 × 10⁻¹⁶ Ω m² along a, 25.6 along b and 29.5 along c, with a harmonic mean of 24.6."]}, "run_times": {"this_property": ["r²SCAN single point with band energies, 7 runs (12 atoms, 189 k-points): from 11 s (bands at 60 k-points) to 45 s (bands at 942 k-points) on 16 vCPUs (AMD EPYC), summing to 3.6 min.", "BoltzTraP2, band interpolation and Boltzmann transport, 4 runs (12 atoms, 6 bands): from 3 s (60 irreducible k-points) to 9 s (942 irreducible k-points) on 4 vCPUs (AMD EPYC), summing to 22 s.", "Together these used 60 vCPU-minutes."]}}